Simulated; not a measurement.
{"formula": "SrCu3Sn4O12", "space_group": "Im-3", "property": "core-level shift in X-ray photoemission", "of": {"line": "Sr 3d", "reference": "strontium, in space group 225"}, "method": {"name": "r²SCAN without spin–orbit coupling, with a core electron taken out of one atom in a supercell of 80 atoms, and the valence electrons relaxed (ΔSCF). Our own script subtracts the reference crystal's result", "program": "VASP 6.6.1, with our DFT code and pydefect 0.10.1 for a charged supercell's images", "known_error": "Our only tests on magnets were ten lines of Fe, Co, Ni, NiO, Co₃Sn₂S₂, CuBi₂O₄ and VN (to which r²SCAN gives moments), of which divalent Cu's lay 1.5 eV below the measured one, and the others from 0.7 below to 0.4 above, while in ionic oxides without moments most lines were about 1 eV too high."}, "notes": ["The hole leaves the supercell charged. The screening part includes a correction of +0.40 eV for its periodic images, with the electrons' permittivity of 5.3 that our DFT code gives in PBEsol+U.", "Counted from the valence band's top, as the known error's measurements of such crystals are too, a shift tells as much of that top as of the atom's charge. Counted from the Fermi level, as most spectra are, the line would lie higher by up to that top's real distance from the conduction band. The top is r²SCAN's, whose error differs between kinds of state, so a small shift between two crystals with unlike tops may be the functional's.", "A positive shift is a higher binding energy than the reference's. The initial-state part is from the level's depth in the ground state, and the screening part is positive where the hole is screened less well than in the reference. Satellites, vibrations and surfaces are left out.", "The level's depth is from the crystal's own cell, and the screening part from two runs of the supercell with the same settings, with the hole and without. There the hole's atom is a species of its own, and the others may have softer PAW files.", "The reference was calculated at its measured structure.", "The remaining notes are on the crystal's structure and ground state.", "r²SCAN can choose the wrong magnetic order, or give one to a crystal that really has none."], "caution": "The crystal's structure or ground state is in some doubt; see the notes after the results.", "values": {"binding_energy_from_the_valence_band_top_eV": 131.58, "binding_energy_shift_eV": -2.62, "initial_state_part_eV": -4.11, "screening_part_eV": 1.49, "counted_from": "the valence band's top", "reference_counted_from": "the Fermi level"}, "structure": {"cell": {"a": 7.695}, "sites": [["Sr", "2a", 0, 0, 0], ["Cu", "6b", 0, 0.5, 0.5], ["Sn", "8c", 0.25, 0.25, 0.25], ["O", "24g", 0, 0.1726, 0.3097]], "relaxed_in": "r²SCAN", "starting_structure": "a calculated one from the Materials Project"}, "ground_state": {"method": "r²SCAN", "program": "our DFT code", "energy_above_hull_meV_per_atom": 23, "magnetic_order": "ferromagnetic"}, "notes_on_the_results": {"notes": ["The spins were started in the crystal's ferromagnetic order. The reference, strontium, is calculated with no moments allowed, so any shift includes what the moments themselves do.", "The remaining notes are on the crystal's structure and ground state.", "Without a U, the gap in r²SCAN of a compound with moments on an open d shell can be several times too narrow."]}, "run_times": {"this_property": ["Our DFT code, PBEsol+U DFPT permittivity and Born charges with their ground state (20 atoms, 5×5×5 k-mesh, 6×6×6 k-mesh for the field's response in a reduced basis, spin-polarised): 2.4 min on 16 vCPUs (AMD EPYC).", "pydefect, image-charge correction: 2 s on 4 vCPUs (AMD EPYC).", "Its runs, timed or not, include those on its reference."]}}